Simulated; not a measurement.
{"formula": "BiPO4", "space_group": "P2_1/m", "property": "relaxed structure and formation energy", "method": {"name": "r²SCAN", "program": "dft", "known_error": "On oxides and halides in our tests, it missed measured formation enthalpies by 0.07 eV per atom and volumes by 1% on average. Its competing phases and elements may have used any of our builds. Put on one zero, their energies agreed within 0.13 meV per atom in nine of ten, but about one magnetic run in fifty ended in another state."}, "notes": ["A learned potential took the relaxation's first steps, and DFT finished it. No distortion of lower symmetry was looked for, except any that an order of spins or orbitals brings, so the crystal may be unstable against one.", "The values with spin–orbit coupling rest on a further run, with no atom moved. All the others leave it out. In our tests on four compounds of Pb, formation energies lay 0.12 eV per atom below measured enthalpies on average without the coupling, and 0.03 below with it.", "The hull is built from a list of measured and predicted phases of these elements, in the same method. Most of those were relaxed by a learned potential and then loosely by DFT, which in a few left the potential's cell as it was.", "Without spin–orbit coupling, which lowers free atoms of Tl, Pb, Bi and Po, the cohesive energy is too high.", "A label such as O1 counts that element's sites, in the structure's order.", "The formation energy is relative to rhombohedral Bi, black P (measured enthalpies usually start from red P or else from white P, which lies higher) and O₂ molecules.", "With spin–orbit coupling a gap in r²SCAN is usually too narrow, so it needn't be nearer the real one than the gap without."], "caution": "Some of these results are doubtful; see the notes after them.", "structure": {"cell": {"a": 4.729, "b": 7.105, "c": 4.883, "beta": 96.7}, "sites": [["Bi", "2e", 0.1627, 0.25, 0.1398], ["P", "2e", 0.6933, 0.25, 0.6259], ["O", "2e", 0.3675, 0.25, 0.605], ["O", "2e", 0.7639, 0.25, 0.324], ["O", "4f", 0.1741, 0.5801, 0.2094]], "relaxed_in": "r²SCAN", "before_relaxation": {"source": "a calculated one from the Materials Project", "space_group": "P2_1/m", "cell": {"a": 4.781, "b": 7.283, "c": 4.812, "beta": 94.9}, "sites": [["Bi", "2e", 0.1312, 0.25, 0.1369], ["P", "2e", 0.66, 0.25, 0.6679], ["O", "2e", 0.34, 0.25, 0.6929], ["O", "2e", 0.7031, 0.25, 0.3533], ["O", "4f", 0.1895, 0.5851, 0.1747]]}}, "values": {"formation_energy_eV_per_atom": -2.091, "energy_above_hull_meV_per_atom": 0, "cohesive_energy_eV_per_atom": 4.93, "band_gap_eV": 4.54, "gap_is_direct": false, "least_direct_gap_eV": 4.79, "density_g_per_cm3": 6.19, "volume_Å3_per_atom": 13.58, "magnetic_order": "none", "formation_energy_with_spin_orbit_eV_per_atom": -1.998, "band_gap_with_spin_orbit_eV": 3.89, "least_direct_gap_with_spin_orbit_eV": 3.99, "dimensions_of_bonding": 3, "is_polar": false, "nearest_neighbours_Å": {"P–O": 1.53, "Bi–O": 2.18}, "neighbours": {"Bi": "8 O (6 at 2.18 to 2.50 and 2 at 2.88 to 2.89 Å)", "P": "4 O (1 at 1.53, 2 at 1.54 and 1 at 1.55 Å)", "O1": "1 P at 1.53 Å and 2 Bi at 2.36 and 2.89 Å", "O2": "1 P at 1.55 Å and 2 Bi at 2.18 and 2.88 Å", "O3": "1 P at 1.54 Å and 2 Bi at 2.37 and 2.50 Å"}, "shortest_distances_of_other_pairs_Å": {"Bi–P": 3.15}, "lowest_mixture_of_other_formulas": [{"formula": "Bi2P4O13", "space_group": "C2/c", "share_of_atoms": 0.633, "formation_energy_eV_per_atom": -2.153, "structure_is_from": "the Materials Project"}, {"formula": "Bi3O3(PO4)", "space_group": "C2/m", "share_of_atoms": 0.367, "formation_energy_eV_per_atom": -1.736, "structure_is_by_analogy": true}], "energy_above_that_mixture_meV_per_atom": -90}, "measured": ["Measured at an unlisted temperature: a = 4.709 Å, b = 7.073 Å, c = 4.871 Å and β = 96.24° (Comptes Rendus Hebdomadaires des Seances de l'Academie des Sciences, Serie 2 300, 849, 1985; COD 1007149). The relaxed volume is 1.0% larger. In the measured cell, the relaxed fractional coordinates put every atom within 0.04 Å of its measured place.", "The measured optical gap is 4.2 eV, from a Tauc plot for an indirect gap, at an unstated temperature, by diffuse reflectance, on a powder, taken here to be of the form with space group P2_1/m (Pan et al., Catalysis Science & Technology, 2011).", "Measured: band gap 4.54 eV (powder, diffuse reflectance).", "Measured: density 6.323 g/cm³.", "Measured on BiPO4 (monoclinic, P21/c): formation enthalpy -1173 kJ/mol.", "Measured on BiPO4 (monoclinic, P21/c): formation enthalpy -1173 kJ/mol, or -2.026 eV/atom.", "Measured: volume 13.44 Å³/atom (diffraction)."], "notes_on_the_results": {"notes": ["The crystal's relaxation moved far from the starting structure.", "Through its 8 O, Bi shares edges with 2 Bi and 2 P, and corners with 4 Bi and 4 P. Through its 4 O, P shares edges with 2 Bi, and corners with 4 Bi.", "Another structure of this formula, one from the Materials Project in space group P2_1/c, lies 2 meV per atom above the crystal, which counts as a tie, and its volume is about 9% smaller.", "No moments survive from a start with parallel spins.", "The band gap is indirect, from the zone-boundary point k = (0, 0.5, 0.5) to the zone-boundary point k = (0, 0, 0.5). The least direct gap lies at the zone-boundary point k = (0, 0, 0.5). Here k is in the reciprocal axes of the conventional cell.", "Without spin–orbit coupling, a wide gap in r²SCAN of an oxide of Bi is typically within about 10% of the measured edge of absorption."]}, "run_times": {"relaxation_and_ground_state": ["The learned potential PET-MAD, first guess at the structure, which DFT may not use (12 atoms): 14 s on 4 vCPUs (AMD EPYC).", "r²SCAN single point, 3 runs (12 atoms): from 6 s (36 k-points) to 12 s (60 k-points, spin-polarised) on 4 vCPUs, summing to 26 s.", "r²SCAN relaxation (12 atoms, 60 k-points, 13 steps): 27 s on 4 vCPUs (Intel Xeon).", "r²SCAN single point with band energies (12 atoms, 60 k-points, bands at 130 k-points): 7 s on 16 vCPUs (AMD EPYC).", "r²SCAN single point with band energies, 2 runs (12 atoms, 60 k-points): 9 s (bands at 15 k-points) and 12 s (bands at 51 k-points) on 4 vCPUs (Intel Xeon).", "r²SCAN+SOC single point with band energies, 2 runs (12 atoms, 36 k-points): 7 s (bands at 13 k-points) and 9 s (with a search for the band edges over many further k-points) on 16 vCPUs (AMD EPYC).", "Together these used 12 vCPU-minutes."]}}